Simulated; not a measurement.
{"formula": "K2O2", "space_group": "Cmce", "property": "relaxed structure and ground state", "method": {"name": "BLYP", "program": "dft", "in_general": "The crystal is relaxed with density functional theory in a plane-wave PAW code, using BLYP, a GGA functional, with spin. DFT starts from a learned potential's guess (PET-MAD or PET-OMat) where that lies near the starting structure, and from the starting structure too where the guess goes far. A few collinear magnetic orders are tried wherever a moment survives, and the relaxation keeps the starting symmetry unless such an order lowers it. All this is at 0 K, for perfectly ordered crystals, without zero-point energy, spin–orbit coupling, a Hubbard U or long-range dispersion forces."}, "notes": ["Its formula, as written here, counts as 2 formula units."], "structure": {"cell": {"a": 6.882, "b": 7.145, "c": 6.636}, "sites": [["K", "8e", 0.25, 0.1598, 0.25], ["O", "8f", 0, 0.0867, 0.5702]], "relaxed_in": "BLYP", "starting_structure": "a measured one from the Crystallography Open Database", "before_relaxation": {"space_group": "Cmce", "cell": {"a": 6.736, "b": 7.001, "c": 6.479}, "sites": [["K", "8e", 0.25, 0.16, 0.25], ["O", "8f", 0, 0.088, 0.566]]}}, "values": {"volume_Å3_per_atom": 20.39, "density_g_per_cm3": 2.24, "formation_energy_eV_per_atom": -1.145, "band_gap_eV": 2.36, "least_direct_gap_eV": 2.44, "magnetic_order": "none"}, "measured": ["Measured at an unlisted temperature: a = 6.736 Å, b = 7.001 Å and c = 6.479 Å (Wyckoff, Crystal Structures, volume 1, 1963; COD 9008989). The relaxed volume is 6.8% larger. In the measured cell, the relaxed fractional coordinates put every atom within 0.03 Å of its measured place."], "notes_on_the_results": {"notes": ["Relaxed K₂O₂ (its formula unit is taken as KO): space group Cmce, 8 atoms in the primitive cell, 20.39 Å³ per atom, 2.24 g/cm³", "Neighbours: K has 6 O (2 at 2.74, 2 at 2.77 and 2 at 2.78 Å). O has 1 O at 1.55 Å and 6 K (2 at 2.74, 2 at 2.77 and 2 at 2.78 Å). The shortest K–K distance is 3.44 Å.", "Formation energy: −1.145 eV per atom, from bcc K (space group Im-3m) and O₂ molecules.", "Magnetism: no moments survive from a start with parallel spins.", "Band gap (BLYP): 2.36 eV, indirect, from the zone-boundary point k = (0, 1, 0) to a point near k = (0, 0.33, 0). The least direct gap is 2.44 eV, at a point near k = (0, 0.34, 0). Here k is in the reciprocal axes of the conventional cell."]}, "run_times": {"this_calculation": ["BLYP single point, 2 runs (8 atoms): 4 s (72 k-points, spin-polarised) and 6 s (256 k-points) on 4 vCPUs (AMD EPYC).", "BLYP relaxation (8 atoms, 72 k-points, 6 steps): 7 s on 4 vCPUs (AMD EPYC).", "BLYP single point with band energies, 2 runs (8 atoms, 72 k-points): 4 s (bands at 12 k-points) and 9 s (bands at 92 k-points) on 4 vCPUs (AMD EPYC).", "Together these used 2.0 vCPU-minutes."]}}